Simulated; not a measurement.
{"formula": "BaCu", "space_group": "P6_3/mmc", "property": "surface energy and work function", "of": {"face": "(0 0 0 1)", "termination": "Ba, with 2 Cu at 2.06 Å beneath it as cut"}, "method": {"name": "r²SCAN+rVV10 on a slab", "program": "dft", "known_error": "In our r²SCAN tests, work functions were 0.2 eV too low on average and up to 0.7 (37 faces of 16 crystals), and five elements' mean surface energies within 21% of measurement; compounds' are untested."}, "notes": ["The surface stress is rough: in our test on one face of a metal, it went from 0.8 to 1.9 N/m with the mesh and the thickness.", "Layers, chains or molecules can stay where the learned potential left them, with forces under the limit, so the outer atoms' moves are unsure.", "The cut breaks no bond between nearest neighbours.", "The slab is bare and stoichiometric. A learned potential (PET-OMat) chose its cut and starting positions, from which r²SCAN+rVV10 relaxed it. A reconstruction may have been missed, and no other thickness was tried."], "caution": "The crystal's structure or ground state is in some doubt; see the notes after the results.", "structure": {"cell": {"a": 4.425, "c": 16.418}, "sites": [["Ba", "4f", "1/3", "2/3", 0.6247], ["Cu", "2b", 0, 0, 0.25], ["Cu", "2c", "1/3", "2/3", 0.25]], "relaxed_in": "r²SCAN+rVV10", "starting_structure": "a calculated one from the Materials Project", "slab": {"atoms": 8, "thickness_A": 16.4, "surface_cell": {"a": 4.43, "b": 4.43, "gamma": 120.0}}}, "values": {"surface_energy_J_per_m2": 0.32, "cleavage_energy_meV_per_A2": 39.9, "work_function_eV": 2.58, "tensile_surface_stress_averaged_over_directions_N_per_m": 0.1, "outer_atoms_move_out_from_slab_middle_A": {"Ba": 0.01}}, "measured": ["Measured on BaCu (P63/mmc): work function 2.5 eV."], "ground_state": {"method": "r²SCAN+rVV10", "program": "dft", "energy_above_hull_meV_per_atom": 0, "magnetic_order": "none"}, "notes_on_the_results": {"notes": ["The remaining notes are on the crystal's structure and ground state.", "Learned potentials relaxed some other structures of this formula and put them higher, and DFT didn't calculate them, so one may still be lower."]}, "run_times": {"this_property": ["The learned potential PET-OMat, first guess at the structure, which DFT may not use (8 atoms): 9 s on 4 vCPUs (Intel Xeon).", "The learned potential PET-OMat, screening and relaxations of candidate slabs (at most 112 atoms, 14 faces): 2.9 min on 16 vCPUs (AMD EPYC).", "r²SCAN+rVV10 relaxation in a fixed cell (8 atoms, 81 k-points, cell with vacuum, 4 steps): 8 s on 16 vCPUs (AMD EPYC).", "r²SCAN+rVV10 single point, 2 runs (8 atoms): 16 s (169 k-points, cell with vacuum) and 21 s (676 k-points) on 4 vCPUs (AMD EPYC).", "Together these used 51 vCPU-minutes."]}}